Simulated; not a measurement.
{"formula": "Zr5C4", "space_group": "R-3m", "property": "relaxed structure and formation energy", "method": {"name": "r²SCAN", "program": "dft", "known_error": "On alloys and other crystals with few anions or none in our tests, it missed measured formation enthalpies by 0.05 eV per atom and volumes by 1.5% on average. Its competing phases and elements may have used any of our builds. Put on one zero, their energies agreed within 0.13 meV per atom in nine of ten, but about one magnetic run in fifty ended in another state."}, "notes": ["A learned potential took the relaxation's first steps, and DFT finished it. No distortion of lower symmetry was looked for, except any that an order of spins or orbitals brings, so the crystal may be unstable against one.", "In our tests the cohesive energies of 22 transition metals missed by 0.4 eV per atom on average, and a compound carries its elements' errors in proportion.", "The states at the Fermi level are averaged over about 0.1 eV.", "A label such as Zr1 counts that element's sites, in the structure's order.", "The formation energy is relative to ω-Zr (lower in r²SCAN than its usual form) and graphite.", "Our list of phases has no other structure of this formula, so none was compared."], "structure": {"cell": {"a": 3.346, "c": 40.579}, "sites": [["Zr", "3a", 0, 0, 0], ["Zr", "6c", 0, 0, 0.2029], ["Zr", "6c", 0, 0, 0.3986], ["C", "6c", 0, 0, 0.1019], ["C", "6c", 0, 0, 0.2996]], "relaxed_in": "r²SCAN", "before_relaxation": {"source": "a calculated one, made by putting other elements into a structure from the Materials Project or the Crystallography Open Database and relaxing it with the learned potential PET-OMat", "space_group": "R-3m", "cell": {"a": 3.347, "c": 40.477}, "sites": [["Zr", "3a", 0, 0, 0], ["Zr", "6c", 0, 0, 0.2027], ["Zr", "6c", 0, 0, 0.399], ["C", "6c", 0, 0, 0.1021], ["C", "6c", 0, 0, 0.2996]]}}, "values": {"formation_energy_eV_per_atom": -0.91, "energy_above_hull_meV_per_atom": 49, "cohesive_energy_eV_per_atom": 7.46, "band_gap_eV": 0.0, "states_at_fermi_level_per_eV_per_atom": 0.27, "unenhanced_sommerfeld_coefficient_mJ_per_K2_per_mol_of_atoms": 0.63, "density_g_per_cm3": 6.39, "volume_Å3_per_atom": 14.57, "magnetic_order": "antiferromagnetic", "kind_of_order_is_decided_in_this_method": true, "net_moment_μB_per_formula_unit": 0.0, "dimensions_of_bonding": 3, "is_polar": false, "nearest_neighbours_Å": {"Zr–C": 2.25}, "neighbours": {"Zr1": "6 C at 2.37 Å and 12 Zr (6 at 3.28 and 6 at 3.35 Å) [ZrC₆ octahedron]", "Zr2": "3 C at 2.25 Å and 12 Zr (3 at 3.28, 6 at 3.35 and 3 at 3.52 Å)", "Zr3": "6 C (3 at 2.32 and 3 at 2.44 Å) and 12 Zr (6 at 3.28 and 6 at 3.35 Å) [ZrC₆ octahedron]", "C1": "6 Zr (3 at 2.25 and 3 at 2.44 Å)", "C2": "6 Zr (3 at 2.32 and 3 at 2.37 Å)"}, "lowest_mixture_of_other_formulas": [{"formula": "Zr6C5", "space_group": "C2/m", "share_of_atoms": 0.815, "formation_energy_eV_per_atom": -0.975, "structure_is_from": "Alexandria"}, {"formula": "Zr3C2", "space_group": "Fddd", "share_of_atoms": 0.185, "formation_energy_eV_per_atom": -0.885, "structure_is_from": "OQMD"}], "energy_above_that_mixture_meV_per_atom": 49}, "notes_on_the_results": {"notes": ["The hull is built from a list of measured and predicted phases of these elements, in the same method. Most of those were relaxed by a learned potential and then loosely by DFT, which in a few left the potential's cell as it was. Unlike the crystal, the competing phases and elements weren't searched for opposed orders of spins that no one atom holds, which could lower some of them.", "Each spin is spread over several atoms or lies between them. The spin density's absolute value adds up to 0.79 μB per formula unit, and the moments within atomic spheres, without their signs, to 0.19. The state that counts as parallel spins has a net moment of 0.38 μB per formula unit. DFT often gives a metal weak moments that the real one lacks, so this one's may not be real.", "Its electrons could fill whole bands, but these overlap the next by at least 1.01 eV.", "In a separate calculation of its elastic constants at 0 K, a strain lowered the structure's energy, so it came out mechanically unstable. These values are for it undistorted. That separate calculation had parallel spins, on the nearly identical structure to which they relax."]}, "run_times": {"relaxation_and_ground_state": ["The learned potential PET-MAD, first guess at the structure, which DFT may not use (9 atoms): 13 s on 4 vCPUs (AMD EPYC).", "r²SCAN single point, 24 runs: from 5 s (9 atoms, 242 k-points, light settings) to 2.1 min (18 atoms, 512 k-points, spin-polarised) on 4 vCPUs, summing to 14 min.", "r²SCAN single point, 3 runs (spin-polarised): from 9 s (9 atoms, 675 k-points) to 47 s (18 atoms, 196 k-points, light settings) on 16 vCPUs (AMD EPYC), summing to 72 s.", "r²SCAN relaxation, 2 runs (spin-polarised): 10 s (9 atoms, 361 k-points, 5 steps) and 56 s (18 atoms, 512 k-points, 4 steps) on 16 vCPUs.", "r²SCAN single point with band energies (18 atoms, 512 k-points, bands at 88 k-points, spin-polarised): 2.3 min on 4 vCPUs (Intel Xeon).", "Together these used 1.7 vCPU-hours."]}}